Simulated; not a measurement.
{"formula": "CsLiAm2O4", "space_group": "Cmcm", "property": "band gap", "method": {"name": "HSE06, without phonons or spin–orbit coupling", "program": "our DFT code", "known_error": "We have no test on such magnets, and in our tests on four magnetic dioxides of actinides HSE06 missed the measured gap by 0.3 eV on average."}, "notes": ["The least direct gap is taken within one spin.", "With americium this gap may depend on the code: in our one test, of its diiodide, VASP's was 0.4 eV narrower than our DFT code's.", "HSE06 with spin–orbit coupling isn't set up here for magnets.", "Spin–orbit coupling, which is left out, splits a partly filled f shell, and may change this gap markedly.", "Coordinates of k are in the reciprocal axes of the conventional cell.", "The remaining notes are on the crystal's structure and ground state.", "Nearly all the compounds of Am from which the hull is built are copies of like elements' compounds, so a missing competing phase is likelier than usual.", "A partly filled 5f shell has several states in r²SCAN, and a calculation can end in one that is up to 0.1 eV per atom above the lowest, with another gap and another ranking of the magnetic orders. In our tests against measurement, r²SCAN bound trivalent americium too weakly, by about 0.8 eV for each Am atom, and tetravalent by 0.4. So it can make americium divalent where it really isn't.", "The ground state's moments on americium are the spins alone, without the orbital moments that spin–orbit coupling brings. In trivalent americium, the usual kind, the orbital moment cancels the spin, so americium may really have no moment.", "r²SCAN can give a metal moments that are too large, or that the real one lacks, and can choose the wrong order."], "caution": "The crystal's structure or ground state is in some doubt; see the notes after the results.", "structure": {"cell": {"a": 3.612, "b": 12.193, "c": 11.903}, "sites": [["Cs", "4c", 0, 0.1008, 0.25], ["Li", "4c", 0, 0.821, 0.25], ["Am", "8f", 0, 0.3684, 0.0556], ["O", "4a", 0, 0, 0], ["O", "4c", 0, 0.3884, 0.25], ["O", "8f", 0, 0.241, 0.5974]], "relaxed_in": "r²SCAN", "starting_structure": "a guess, made by putting other elements into another crystal's structure, with its cell estimated from like compounds, by learned potentials and a fit to DFT's volumes"}, "values": {"band_gap_eV": 1.64, "gap_type": "indirect", "valence_top_at": "Γ", "conduction_bottom_at": "zone-boundary point k = (0, 1, 0)", "least_direct_gap_eV": 1.77, "least_direct_gap_at": "Γ", "band_gap_with_spin_orbit_eV": null}, "ground_state": {"method": "r²SCAN", "program": "our DFT code", "energy_above_hull_meV_per_atom": 0, "band_gap_eV": 0.0, "band_gap_with_spin_orbit_eV": 0.0, "magnetic_order": "ferromagnetic"}, "notes_on_the_results": {"notes": ["Both edges belong to the majority spin.", "The structure was relaxed as a metal's, since r²SCAN leaves it no gap.", "The remaining notes are on the crystal's structure and ground state.", "r²SCAN puts the filled 5f levels of americium too high and the empty ones too low, which can close a gap, and then makes its magnetic order unreliable. Such salts are usually insulators, so the real crystal may well have a gap.", "Spin–orbit coupling takes the ground state's density of states at the Fermi level from 0.24 to 0.29 per eV per atom."]}, "run_times": {"this_property": ["Our DFT code, HSE06 single point with band energies (16 atoms, 96 k-points, bands at 4 k-points, spin-polarised): 24 min on 16 vCPUs (Intel Xeon).", "Our DFT code, HSE06 single point with band energies (16 atoms, 96 k-points, bands at 4 k-points, spin-polarised): 9.6 min on 32 vCPUs (Intel Xeon).", "Our DFT code, PBEsol+U single point, 2 runs (16 atoms, 12 k-points, spin-polarised): 16 to 34 s each on 4 vCPUs (Intel Xeon).", "Our DFT code, PBEsol+U search for the lowest filling of the orbitals (16 atoms, 12 k-points, spin-polarised, light settings): 87 s on 4 vCPUs (Intel Xeon).", "Together these used 12 vCPU-hours."]}}